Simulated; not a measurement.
{"formula": "Ti2PtCu2AuZn2", "space_group": "P-4m2", "property": "orbital make-up of the electronic states", "method": {"name": "r²SCAN, with Löwdin's projections of the states", "program": "our DFT code", "known_error": "In our tests on 61 crystals, our DFT code and VASP agreed within 0.05 eV on a centre and 1 point on a share nine times in ten, but another choice of orbitals often changes a share by 10 to 60% of itself, and typically moves a centre by 0.1 eV, or by 0.3 for an early metal's d and 0.7 for a metal's p."}, "notes": ["Our DFT code projects the states on free atoms' orbitals, made orthogonal by Löwdin's method, and our own script averages over energy, so counts and shares are approximate.", "A shell's centre is the mean energy of the middle 80% of its filled states, over all its element's atoms, and its marks are the means around their 10% and 90% points. Its count includes its share of the bonds, so a formally empty shell has one too.", "In our tests against measurement (in arXiv:1505.05245 and arXiv:2007.11150), r²SCAN put the d states of Zn and Cd 1.6 to 3.2 eV too high.", "Energies are from the Fermi level, and states are counted down to −12 eV, or −17 for Ti 3d and Zn 3d. A shell may have gaps between its marks, so its centre is a mean and needn't be a level. Weight in a distant band can pull a mark far out, and the centre too.", "Densities of states are of both spins, and are converged to about 5%, except beside narrow peaks and in dips. Those at the Fermi level are averaged over about 0.1 eV, so beside a steep edge they take in its tail.", "The rest of the states lies in shells that aren't named, such as most elements' outer s, or in no orbital, as between the atoms. Most metals' empty p shells aren't projected on, so their neighbours' counts and shares take in part of that weight.", "These states are calculated without spin–orbit coupling, which would split Au 5d and Pt 5d."], "values": {"filled_shells": {"Ti 3d": {"electrons_per_atom": 3.1, "centre_eV": -2.12, "lower_mark_eV": -5.7, "upper_mark_eV": -0.2}, "Pt 5d": {"electrons_per_atom": 9.0, "centre_eV": -4.04, "lower_mark_eV": -5.8, "upper_mark_eV": -2.4}, "Cu 3d": {"electrons_per_atom": 9.7, "centre_eV": -3.18, "lower_mark_eV": -4.3, "upper_mark_eV": -2.4}, "Au 5d": {"electrons_per_atom": 9.6, "centre_eV": -5.59, "lower_mark_eV": -7.1, "upper_mark_eV": -4.0}, "Zn 3d": {"electrons_per_atom": 10.0, "centre_eV": -7.46, "lower_mark_eV": -7.7, "upper_mark_eV": -6.5}}, "states_at_the_fermi_level_per_eV_per_atom": 0.64, "mean_states_per_eV_per_atom_in_ranges_from_the_fermi_level": {"−1.5 to 0 eV": 0.55, "−0.3 to 0 eV": 0.65, "0 to 0.3 eV": 0.53, "0 to 1.5 eV": 0.79}, "shares_at_the_fermi_level_percent": {"Ti 3d": 66, "Cu 3d": 9, "Pt 5d": 5, "Au 5d": 2, "the rest": 18}, "states_at_the_fermi_level_per_eV_per_atom_of_its_element": {"Ti 3d": 1.67, "Pt 5d": 0.27, "Cu 3d": 0.22, "Au 5d": 0.086, "Zn 3d": 0.01}}, "structure": {"cell": {"a": 4.31, "c": 6.21}, "sites": [["Ti", "2g", 0, 0.5, 0.2406], ["Pt", "1a", 0, 0, 0], ["Cu", "1b", 0.5, 0.5, 0], ["Cu", "1d", 0, 0, 0.5], ["Au", "1c", 0.5, 0.5, 0.5], ["Zn", "2g", 0, 0.5, 0.7514]], "relaxed_in": "r²SCAN", "starting_structure": "a calculated one from the Open Quantum Materials Database"}, "ground_state": {"method": "r²SCAN", "program": "our DFT code", "energy_above_hull_meV_per_atom": 37, "magnetic_order": "none"}, "notes_on_the_results": {"notes": ["Within 1.5 eV of the Fermi level the density of states, per eV and atom and averaged over about 0.1 eV, is highest (2.09) at +1.30 eV. Within 1.5 eV of the Fermi level it is lowest (0.19) at +0.40 eV."]}, "run_times": {"this_property": ["Our DFT code, r²SCAN single point with density of states (8 atoms, 384 k-points, 2,475-point k-mesh for the density of states): 86 s on 4 vCPUs (AMD EPYC)."]}}